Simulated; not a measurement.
{"formula": "Ni3Pt", "space_group": "I4/mmm", "property": "shifts of the vibrations at Γ with pressure", "method": {"name": "harmonic modes at Γ, from force constants by displacements in r²SCAN, in cells with 2% less and more volume, with the shape and atoms relaxed, in the same magnetic order", "program": "The DFT code, with our own scripts for the modes and their slopes", "known_error": "In our only test on a metal, Sb, the slope was nearly twice the measured one, while in 14 insulators without moments, half of 62 measured slopes, all under 10 cm⁻¹ per GPa, were met within 0.4."}, "notes": ["A Grüneisen parameter is −d ln ν/d ln V, and a slope is that times the frequency over the bulk modulus, both at zero pressure and 0 K.", "In our tests, two codes' Grüneisen parameters differed by up to 0.15 for lines above 170 cm⁻¹, and mostly by up to 0.4 for those from 90 to 150, and none under 90 was compared. For a line near 90 cm⁻¹ that pressure softens fast, they were −5.9 and −4.4.", "In our tests on 20 non-magnetic metals in r²SCAN, 1.5 times the k-points along each axis changed the highest line's Grüneisen parameter by 3% or less in 18, and by 10 and 14% in the other two.", "The k-points can move a metal's low modes far: in our tests a denser mesh raised one by half in one metal, and made a large imaginary one real in another.", "The values leave out spin–orbit coupling.", "The remaining notes are on the crystal's structure and ground state.", "r²SCAN can give a metal moments that are too large, or that the real one lacks, and can choose the wrong order."], "caution": "Some of these results are doubtful; see the notes after them.", "values": {"highest_mode_slope_cm-1_per_GPa": 2.8, "highest_mode_gruneisen_parameter": 2.38, "least_gruneisen_parameter_of_modes_from_50_cm-1": 2.1, "modes": [{"frequency_cm-1": 149, "symmetry": "A2u", "allowed_in": "infrared", "gruneisen_parameter": 2.1, "slope_cm-1_per_GPa": 1.4, "kinetic_energy_and_motion": "Ni 70%, Pt 30%"}, {"frequency_cm-1": 175, "symmetry": "Eu", "allowed_in": "infrared", "gruneisen_parameter": 2.69, "slope_cm-1_per_GPa": 2.1, "kinetic_energy_and_motion": "Ni 59%, Pt 41%"}, {"frequency_cm-1": 218, "symmetry": "Eg", "allowed_in": "Raman", "gruneisen_parameter": 2.62, "slope_cm-1_per_GPa": 2.5, "kinetic_energy_and_motion": "Ni 100%"}, {"frequency_cm-1": 219, "symmetry": "B1g", "allowed_in": "Raman", "gruneisen_parameter": 2.22, "slope_cm-1_per_GPa": 2.2, "kinetic_energy_and_motion": "Ni 100%"}, {"frequency_cm-1": 225, "symmetry": "Eu", "allowed_in": "infrared", "gruneisen_parameter": 2.91, "slope_cm-1_per_GPa": 2.9, "kinetic_energy_and_motion": "Ni 94%"}, {"frequency_cm-1": 261, "symmetry": "A2u", "allowed_in": "infrared", "gruneisen_parameter": 2.38, "slope_cm-1_per_GPa": 2.8, "kinetic_energy_and_motion": "Ni 83%, Pt 17%"}], "bulk_modulus_GPa": 225, "percent_change_of_axes_for_1_percent_of_volume": {"a": 0.34, "c": 0.31}}, "structure": {"cell": {"a": 3.629, "c": 7.211}, "sites": [["Ni", "2a", 0, 0, 0], ["Ni", "4d", 0, 0.5, 0.25], ["Pt", "2b", 0, 0, 0.5]], "relaxed_in": "r²SCAN", "starting_structure": "a calculated one from the Materials Project"}, "ground_state": {"method": "r²SCAN", "program": "dft", "energy_above_hull_meV_per_atom": 0, "magnetic_order": "ferromagnetic"}, "notes_on_the_results": {"notes": ["If it's really a metal, free electrons largely hide the infrared lines.", "A separate calculation of its harmonic spectrum, by frozen waves, found no imaginary mode at its own wavevectors."]}, "run_times": {"this_property": ["r²SCAN relaxation in a fixed cell, 5 runs (4 atoms, 4,500 k-points, spin-polarised, 1 step): 10 to 15 s each on 16 vCPUs, summing to 66 s.", "r²SCAN finite-difference Γ-point phonons with their ground state, 3 runs (4 atoms, 4,500 k-points, spin-polarised): 4.8 to 5.4 min each on 16 vCPUs (AMD EPYC), summing to 15 min.", "Together these used 4.3 vCPU-hours."]}}